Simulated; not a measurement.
{"formula": "Y2InSbO7", "space_group": "Imma", "property": "band gap under pressure", "method": {"name": "r²SCAN, from cells of slightly less and more volume with the shape and atoms relaxed, at 0 K", "program": "dft", "known_error": "In our tests of r²SCAN on nine mostly stiff crystals without moments, the gap's dE/d ln V was on average 1.0 eV from the measured one and its dE/dP 7 meV per GPa, though a soft crystal's error per GPa can be many times that."}, "notes": ["The slopes leave out spin–orbit coupling, which can change them.", "The remaining notes are on the crystal's structure and ground state.", "The gap in r²SCAN is typically 20 to 30% too narrow, by our tests."], "values": {"gap_slope_with_pressure_meV_per_GPa": 33.4, "gap_slope_with_log_volume_eV": -5.91, "least_direct_gap_slope_with_log_volume_eV": -5.91, "hydrostatic_bulk_modulus_GPa": 177}, "structure": {"cell": {"a": 7.28, "b": 7.468, "c": 10.408}, "sites": [["Y", "4a", 0, 0, 0], ["Y", "4c", 0.25, 0.25, 0.25], ["In", "4d", 0.25, 0.25, 0.75], ["Sb", "4b", 0, 0, 0.5], ["O", "4e", 0, 0.25, 0.1298], ["O", "4e", 0, 0.25, 0.4342], ["O", "4e", 0, 0.25, 0.8564], ["O", "16j", 0.2011, 0.0229, 0.6252]], "relaxed_in": "r²SCAN", "starting_structure": "a guess, made by putting other elements into another crystal's structure, and relaxing or resizing it with learned potentials"}, "ground_state": {"method": "r²SCAN", "program": "dft", "energy_above_hull_meV_per_atom": 0, "band_gap_eV": 3.08, "band_gap_with_spin_orbit_eV": 3.09, "magnetic_order": "none"}, "notes_on_the_results": {"notes": ["With 2% less and more volume (steps of 0.02 in ln V), and the shape and atoms relaxed, the pressure changes by +3.70 and −3.39 GPa, which is a bulk modulus of 177 GPa. Each 1% of volume changes a by 0.39%, b by 0.27% and c by 0.34%.", "The r²SCAN gap changes by +118 meV when squeezed and by −119 meV when stretched, so dE/d ln V is −5.91 eV and dE/dP is 33.4 meV per GPa.", "The gap stays direct, so the least direct gap has nearly the same slope."]}, "run_times": {"this_property": ["r²SCAN relaxation in a fixed cell, 6 runs (22 atoms, 5×5×5 k-mesh): from 8 s (1 step) to 26 s (4 steps) on 16 vCPUs (AMD EPYC), summing to 90 s.", "r²SCAN single point with band energies, 3 runs (22 atoms, bands at 18 k-points): from 15 s (3×3×3 k-mesh) to 19 s (45 k-points) on 4 vCPUs (AMD EPYC), summing to 50 s.", "Together these used 27 vCPU-minutes."]}}